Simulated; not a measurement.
{"formula": "Mg2Pt2Zn", "space_group": "Immm", "property": "optical response and colour of a metal", "method": {"name": "r²SCAN", "program": "dft", "known_error": "In our tests on 21 metals, its reflectance near 633 nm missed the measured one by 4 percentage points in the median, but by 19 to 28 in copper, TiN and AuAl₂, and in an earlier test by 38 in VN."}, "notes": ["The spectrum is that of independent particles, without local fields or spin–orbit coupling. The free electrons' damping isn't calculated, but taken as 0.1 eV. The transitions between bands are smeared by 0.1 eV, and their lifetimes, which would smooth peaks and dips, are left out.", "A reflectance is a flat surface's at normal incidence, and the colour is that of its mirror reflection in daylight. They and ε are means over polarisations. The film is free-standing and has that mean ε, and the sunlight is AM1.5G. The sphere is far smaller than the wavelength, and a value for a range is a mean over photon energy. The dip is the lowest clear local minimum from 390 to 750 nm, and its place is only rough.", "The lowest plasmon is taken as the first energy at which ε₁ rises through zero with an ε₂ under 2, or under 5 if that zero is sharp. The strongest peak of energy loss can lie far higher. Over 8 eV ε₁ often grazes zero, so the plasmon can be many eV wide, and another zero could have counted. Its energy hasn't been tested against measurement."], "structure": {"cell": {"a": 4.037, "b": 5.607, "c": 7.518}, "sites": [["Mg", "4i", 0, 0, 0.3036], ["Pt", "4g", 0, 0.2652, 0], ["Zn", "2b", 0, 0.5, 0.5]], "relaxed_in": "r²SCAN", "starting_structure": "a calculated one from the Alexandria database"}, "values": {"unscreened_plasma_energy_of_free_electrons_eV": 6.5, "least_unscreened_plasma_energy_over_polarisations_eV": 5.27, "polarisation_of_plasmon_and_onset": "along a", "lowest_plasmon_eV": 10.75, "interband_onset_eV": null, "reflectance_percent": {"450 nm": 47, "550 nm": 45, "633 nm": 47, "650 nm": 49}, "permittivity_at_633_nm": {"ε1": -1.9, "ε2": 9.4}, "dip_in_reflectance": {"wavelength_nm": 580, "reflectance_percent": 44}, "interband_ε2": {"0.5 eV": 14, "0.75 eV": 11, "1 eV": 18, "1.25 eV": 12, "1.5 eV": 7.1, "2 eV": 8.8, "3 eV": 10, "5 eV": 6.1}, "plasmonic_quality_−ε1/ε2_at_633_nm": 0.21, "colour_CIELAB": {"L*": 73, "a*": 0, "b*": -2, "C*": 2}, "sunlight_absorbed_by_an_opaque_piece_percent": 39, "daylight_through_a_10_nm_film_percent": 42, "width_of_hyperbolic_range_eV": 0.0, "absorption_of_a_small_sphere_in_water_um2_per_um3": {"400 to 700 nm": 20, "700 to 1350 nm": 8.6}, "mean_interband_ε2_from_800_to_2500_nm": 13}, "ground_state": {"method": "r²SCAN", "program": "dft", "energy_above_hull_meV_per_atom": 0, "magnetic_order": "none"}, "notes_on_the_results": {"notes": ["The free electrons' plasma energy is 6.50 eV (7.9 along a, 5.3 along b and 6.1 along c). The plasmon is given for light polarised along a, where the crystal conducts best. That polarisation's ε₁ first rises through zero at 7.44 eV, but with an ε₂ of 2.9 that is too damped to count as a plasmon. With such a loss a zero counts only if its width is under a fifth of its energy, and this one's width is more than that energy. The lowest zero that is sharp, or has little loss, is the plasmon at 10.75 eV.", "Up to 8 eV, the mean ε₂ of the transitions between bands has local peaks of 20 at 1.0 eV and 12 at 3.4 eV. For light polarised along a, the ε₂ of the transitions between bands is already over 1 at 0.3 eV, the lowest energy that is looked at, so no onset is given. A clear window, in which it stays under 1 just above the plasmon, is looked for only where the plasmon lies under 5 eV.", "At 633 nm, by axis, ε is −12 + 12i along a, 6.7 + 12i along b and −0.39 + 4.3i along c. Depending on the polarisation, it reflects 71% along a, 40% along b and 31% along c, a contrast of 40 points.", "Between 0.5 and 5 eV, a small sphere of it in water absorbs with its most prominent peak at 1.83 eV, where its cross-section for each volume is 20 μm² per μm³ and ε is −2.5 + 4.5i for the polarisation that absorbs most. By 5 eV that cross-section has risen further, to 77. The sphere's plasmon needs ε₁ near −3.5 and a small ε₂.", "From 1.38 eV to 3.77 eV, ε₁ is negative for one polarisation and positive for another, and that is the widest of several such stretches. But to count as hyperbolic it has to be larger in size than ε₂ in both, and no such range is 0.05 eV wide. Within that stretch it comes nearest at 2.36 eV, where ε is −12 + 9.0i along a, 6.4 + 13i along b and 5.5 + 6.4i along c."]}, "run_times": {"this_property": ["r²SCAN single point with independent-particle optics (5 atoms, 768 k-points, 36 empty bands): 11 min on 4 vCPUs (AMD EPYC)."]}}